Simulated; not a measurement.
{"film": "amorphous In–Ga–Zn oxide (In:Ga:Zn = 4:2:3)", "defect": "none", "method": "Plane-wave PAW DFT in VASP 6.6.1, with the potentials In_d, Ga_d_GW, Zn, O and H, at 450 eV, in a periodic amorphous cell of about 72 metal atoms, made self-consistent at the one k-point (¼, ¼, ¼). Each run begins with a rough one in PBEsol, which in a charged cell gives a BRMIX warning, as it starts from neutral atoms. Every run is a single point at a structure that r²SCAN relaxed in our DFT code, in a cell that a learned potential had quenched. r²SCAN and LAK are meta-GGAs, and HSE06 is a screened hybrid. A quadrupole coupling, as NMR sees it, is C_Q = eQV_zz/h, where V_zz is the largest principal value in size of the electric field gradient at the nucleus, with the atoms at rest and no spin. η is that tensor's asymmetry, from 0 to 1, and near 1 the sign of C_Q means little. Q is 2.85783 for ²H, −25.58 for ¹⁷O, 772 for ¹¹⁵In, 107 for ⁷¹Ga and 122 for ⁶⁷Zn, in mb (Pyykkö, Mol. Phys. 116, 1328, 2018), the last good to 8%. The cores are frozen, so their polarisation is left out. Semicore r²SCAN frees the s and p shells under the metals' d shells, with their _sv_GW potentials at 520 eV. In, Ga and Zn count as bonded to O within 2.65, 2.35 and 2.5 Å, and to H within 2.45, 2.2 and 2.25, and H to O within 1.3.", "film's_making": "The film is modelled by 6 cubic, periodic and stoichiometric cells of 168 atoms, with no surface and no hydrogen of their own. A learned potential cooled each from a melt, at 10 K/ps from 1,900 to 700 K, at no pressure. 2 more of this film's cells were dropped for beginning to crystallise. r²SCAN relaxed the cells to zero pressure, though a cube keeps a shear stress of about 1 GPa, and aged them: it put a vacancy (neutral, and +2) or a proton at each O, or a hydride beside each metal atom, relaxed, undid that and relaxed again, and kept any form that was over 0.04 eV lower with no O–O or metal–metal bond. A wider search can still find lower ones. A sputtered or ALD film isn't made so, and its structure may differ.", "known_errors": "Against PySCF's r²SCAN with all electrons in 11 small molecules, the gradients at In, Ga and Zn were on average 10 to 12% too small with the usual potentials, and 2 to 4% with semicore ones, which free the next s and p shells. With either they were about 4% too small at O, and 3% too large at H. In four cells of amorphous InGaZnO₄, semicore potentials raised In's by 10%, Ga's by 9% and Zn's by 4%. No value here is corrected for that. In five defects' cells with the usual potentials, a cutoff of 600 eV or four k-points moved an element's in r²SCAN by under 1% on average. No larger cell was tried, and no second code has repeated a film.", "lab_check": "Against seven measured couplings of Zn, Ga and O in crystalline oxides and hydroxides, r²SCAN's median miss was 20%, which misses our bar of 15%, LAK's 20% and HSE06's 18%. r²SCAN's were 20 to 26% too small at three Ga, 43% at the one Zn, and up to 17% too large at three O. With semicore potentials, which we tried afterwards, its median miss was 18%. We found none at In or H, or in a film.", "series": "Quadrupole couplings: perfect cells of amorphous In–Ga–Zn oxide (In:Ga:Zn = 4:2:3)", "cell": {"name": "cell 4", "atoms": "In32 Ga16 Zn24 O96", "side_Å": 12.96, "film's_density_g/cm³": 6.04}, "¹¹⁵In": {"columns": "the atom (and its neighbours), its shortest and longest bonds in Å, C_Q in MHz in r²SCAN, LAK, HSE06 and semicore r²SCAN, and η in r²SCAN", "rows": ["0 (5 O) 2.06 2.38 100 100 105 95 0.58", "1 (5 O) 2.07 2.37 -128 -126 -135 -137 0.82", "2 (5 O) 2.07 2.25 -103 -103 109 125 0.97", "3 (6 O) 2.12 2.39 -181 -181 -190 -187 0.56", "4 (6 O) 2.03 2.33 272 271 285 279 0.62", "5 (6 O) 2.08 2.26 -155 -153 -164 -181 0.60", "6 (5 O) 2.08 2.17 -232 -230 -245 -261 0.96", "7 (6 O) 2.13 2.28 -130 -129 -138 -146 0.43", "8 (6 O) 2.10 2.38 -162 -163 -169 -172 0.15", "9 (5 O) 2.06 2.52 -211 -211 -223 -225 0.60", "10 (5 O) 2.01 2.23 -229 -227 -243 -247 0.56", "11 (6 O) 2.02 2.39 199 197 208 205 0.51", "12 (5 O) 2.09 2.24 228 224 239 -247 0.89", "13 (6 O) 2.14 2.45 229 227 240 245 0.91", "14 (4 O) 2.04 2.15 -212 -210 -226 -230 0.68", "15 (6 O) 2.11 2.34 93 91 96 109 0.54", "16 (5 O) 2.03 2.19 347 341 364 386 0.90", "17 (6 O) 2.03 2.53 -307 -306 -324 -326 0.71", "18 (6 O) 2.08 2.34 199 198 211 207 0.90", "19 (5 O) 2.04 2.40 266 265 280 268 0.56", "20 (6 O) 2.04 2.29 -281 -277 -298 -303 0.69", "21 (5 O) 2.07 2.27 202 201 213 228 0.76", "22 (5 O) 2.04 2.31 -234 -231 -249 -251 0.83", "23 (6 O) 2.10 2.39 -150 -148 -159 -163 0.21", "24 (6 O) 2.10 2.21 116 115 122 126 0.58", "25 (6 O) 2.11 2.42 265 261 279 284 0.24", "26 (6 O) 2.13 2.30 -187 -182 -199 -209 0.27", "27 (6 O) 2.13 2.38 234 232 244 253 0.59", "28 (5 O) 2.07 2.29 325 322 341 351 0.43", "29 (5 O) 2.05 2.23 -277 -273 -296 -300 0.89", "30 (5 O) 2.03 2.31 237 234 250 247 0.83", "31 (6 O) 2.10 2.36 211 210 220 235 0.71"], "mean_size_of_C_Q_MHz": {"all": {"r²SCAN": 209, "LAK": 207, "HSE06": 221, "semicore r²SCAN": 226}, "the 14 with 5 O": {"r²SCAN": 223, "LAK": 221, "HSE06": 235, "semicore r²SCAN": 241}, "the 17 with 6 O": {"r²SCAN": 198, "LAK": 197, "HSE06": 209, "semicore r²SCAN": 214}}}, "⁷¹Ga": {"columns": "the atom (and its neighbours), its shortest and longest bonds in Å, C_Q in MHz in r²SCAN, LAK, HSE06 and semicore r²SCAN, and η in r²SCAN", "rows": ["32 (4 O) 1.79 1.87 16.7 16.6 17.2 17.8 0.68", "33 (4 O) 1.81 1.92 18.8 18.7 19.4 20.1 0.78", "34 (4 O) 1.82 1.88 -14.1 -14.2 -14.8 -15.6 0.58", "35 (4 O) 1.78 1.92 -25.3 -25.2 -26.4 -27.2 0.56", "36 (4 O) 1.81 1.91 17.9 17.8 18.8 19.8 0.11", "37 (4 O) 1.82 1.92 -20.5 -20.5 -21.3 -22.9 0.24", "38 (4 O) 1.81 1.92 20.4 20.4 21.0 22.4 0.61", "39 (4 O) 1.82 1.90 17.2 17.1 17.8 18.6 0.78", "40 (4 O) 1.85 1.87 39.8 39.7 41.0 43.7 0.11", "41 (5 O) 1.86 2.00 7.4 7.5 7.7 8.3 0.63", "42 (5 O) 1.89 2.03 13.2 13.2 13.7 14.5 0.49", "43 (4 O) 1.81 1.89 -18.8 -18.9 -19.6 -21.0 0.71", "44 (5 O) 1.89 2.01 13.2 13.1 13.7 14.6 0.74", "45 (4 O) 1.82 1.89 10.2 10.3 10.6 10.9 0.88", "46 (5 O) 1.79 2.02 -19.6 -19.8 -20.7 -21.7 0.64", "47 (5 O) 1.88 2.04 9.6 9.5 9.8 11.0 0.42"], "mean_size_of_C_Q_MHz": {"all": {"r²SCAN": 17.7, "LAK": 17.7, "HSE06": 18.3, "semicore r²SCAN": 19.4}, "the 11 with 4 O": {"r²SCAN": 20.0, "LAK": 19.9, "HSE06": 20.7, "semicore r²SCAN": 21.8}, "the 5 with 5 O": {"r²SCAN": 12.6, "LAK": 12.6, "HSE06": 13.1, "semicore r²SCAN": 14.0}}}, "⁶⁷Zn": {"columns": "the atom (and its neighbours), its shortest and longest bonds in Å, C_Q in MHz in r²SCAN, LAK, HSE06 and semicore r²SCAN, and η in r²SCAN", "rows": ["48 (4 O) 1.93 1.99 19.8 20.2 20.1 21.1 0.26", "49 (4 O) 1.93 2.09 22.0 22.5 22.6 22.1 0.47", "50 (4 O) 1.86 2.05 -23.8 -24.1 -25.3 -24.3 0.15", "51 (4 O) 1.89 2.00 36.4 37.1 36.7 37.0 0.26", "52 (4 O) 1.93 2.11 14.7 14.9 15.1 16.0 0.67", "53 (5 O) 1.97 2.26 13.4 13.8 14.0 14.0 0.89", "54 (4 O) 1.92 2.11 -25.0 -25.3 -26.0 -25.4 0.61", "55 (5 O) 1.96 2.16 -24.1 -24.6 -24.7 -24.0 0.41", "56 (4 O) 1.90 2.35 30.5 31.3 31.0 32.2 0.49", "57 (4 O) 1.89 2.02 -19.4 -19.6 -20.2 -19.4 0.23", "58 (4 O) 1.92 2.15 -26.7 -27.2 -27.9 -27.9 0.76", "59 (4 O) 1.98 2.02 15.4 15.8 15.8 16.6 0.74", "60 (4 O) 1.88 1.99 -23.1 -23.4 -24.5 -24.1 0.53", "61 (4 O) 1.92 2.05 25.5 25.9 26.1 26.8 0.65", "62 (4 O) 1.92 1.99 28.6 29.0 28.8 29.4 0.20", "63 (5 O) 1.98 2.32 -11.0 -11.4 -11.4 -11.6 0.68", "64 (4 O) 1.94 2.14 24.5 25.0 25.0 25.7 0.84", "65 (4 O) 1.86 2.12 -30.1 -30.2 -31.7 -30.2 0.79", "66 (5 O) 1.96 2.10 19.3 19.9 19.3 19.5 0.58", "67 (4 O) 1.95 2.01 -14.1 -14.4 -14.8 -15.6 0.90", "68 (4 O) 1.92 2.02 35.4 36.0 35.7 36.8 0.55", "69 (4 O) 1.91 2.08 -19.7 -20.1 -20.9 -21.5 0.29", "70 (4 O) 1.93 2.06 23.7 24.1 24.0 24.2 0.74", "71 (4 O) 1.91 2.00 -17.7 -17.9 -18.5 -17.3 0.83"], "mean_size_of_C_Q_MHz": {"all": {"r²SCAN": 22.7, "LAK": 23.1, "HSE06": 23.3, "semicore r²SCAN": 23.4}, "the 20 with 4 O": {"r²SCAN": 23.8, "LAK": 24.2, "HSE06": 24.5, "semicore r²SCAN": 24.7}, "the 4 with 5 O": {"r²SCAN": 17.0, "LAK": 17.4, "HSE06": 17.3, "semicore r²SCAN": 17.2}}}, "¹⁷O": {"columns": "the atom (and its neighbours), its shortest and longest bonds in Å, C_Q in MHz in r²SCAN, LAK, HSE06 and semicore r²SCAN, and η in r²SCAN", "rows": ["72 (In2GaZn) 1.94 2.38 3.25 3.13 3.28 3.24 0.28", "73 (In2Ga2) 1.92 2.33 1.95 1.82 2.05 1.93 0.15", "74 (InZn3) 1.98 2.16 2.26 -2.15 2.39 2.27 0.97", "75 (In2Zn) 1.93 2.12 3.32 3.11 3.50 3.32 0.95", "76 (In2Ga2) 1.90 2.34 3.46 3.25 3.55 3.46 0.34", "77 (In2Zn2) 1.89 2.16 -2.35 -2.18 -2.45 -2.33 0.40", "78 (InGaZn) 1.85 2.18 4.75 4.52 4.92 4.76 0.79", "79 (In3) 2.03 2.10 5.25 4.91 5.49 5.24 0.28", "80 (In3Zn) 1.94 2.28 1.76 1.67 1.85 1.75 0.34", "81 (InGaZn2) 1.87 2.20 -2.13 -2.08 2.22 -2.14 0.98", "82 (InGaZn2) 1.87 2.31 2.92 2.73 3.04 2.93 0.09", "83 (In3Ga) 2.01 2.36 3.16 2.95 3.24 3.13 0.68", "84 (GaZn3) 1.86 2.15 2.09 -2.01 2.20 2.10 0.99", "85 (InGaZn) 1.84 2.10 4.54 4.30 4.70 4.54 0.31", "86 (In2Zn2) 2.02 2.24 -2.63 -2.49 -2.81 -2.62 0.96", "87 (In2Zn) 1.90 2.17 6.19 5.78 6.51 6.20 0.33", "88 (In2Ga2) 1.89 2.42 -2.11 -2.07 -2.12 -2.11 0.66", "89 (In2Ga2) 1.92 2.39 2.39 2.29 2.46 2.39 0.49", "90 (In2Zn2) 1.98 2.22 -2.88 -2.78 -3.06 -2.86 0.62", "91 (In3) 2.06 2.12 5.24 4.80 5.53 5.23 0.28", "92 (In3Zn) 2.12 2.26 -3.55 -3.26 -3.81 -3.52 0.36", "93 (In3Ga) 1.92 2.30 2.16 1.98 2.29 2.19 0.83", "94 (InGa2) 1.87 2.09 4.38 4.00 4.63 4.38 0.47", "95 (In2GaZn) 1.99 2.15 -1.66 -1.64 -1.70 -1.67 0.40", "96 (In2GaZn) 1.88 2.21 -1.62 -1.57 -1.68 -1.63 0.54", "97 (In2Ga) 1.87 2.09 5.03 4.50 5.32 5.04 0.25", "98 (InZn3) 2.00 2.11 -3.30 -3.22 -3.46 -3.29 0.48", "99 (GaZn2) 1.82 1.96 5.79 5.37 5.97 5.79 0.18", "100 (In2Zn2) 1.98 2.13 3.12 2.92 3.29 3.12 0.73", "101 (In2Zn2) 1.92 2.27 -2.54 2.43 -2.70 -2.51 0.99", "102 (In2Ga) 1.81 2.24 4.60 4.24 4.87 4.60 0.68", "103 (In2GaZn) 1.94 2.20 1.51 1.36 1.62 1.51 0.53", "104 (InZn3) 1.93 2.32 3.09 2.84 3.26 3.10 0.87", "105 (InZn2) 1.86 2.02 5.04 4.70 5.21 5.04 0.41", "106 (InGa2Zn) 2.00 2.13 1.12 1.00 1.16 1.11 0.22", "107 (In2Ga) 1.87 2.39 3.20 3.03 3.37 3.21 0.94", "108 (InGaZn2) 1.92 2.37 -2.17 -2.01 -2.28 -2.17 0.12", "109 (In3Zn) 2.04 2.34 -0.72 -0.72 -0.68 -0.68 0.60", "110 (In2Zn2) 1.92 2.53 3.47 3.20 3.58 3.45 0.47", "111 (In3Zn) 1.88 2.45 3.35 -3.09 3.53 3.35 0.94", "112 (In3Ga) 1.99 2.21 2.01 1.94 2.02 2.01 0.59", "113 (In2Zn2) 1.98 2.40 -2.17 -2.03 -2.37 -2.17 0.24", "114 (In4) 2.14 2.28 2.18 2.07 2.28 2.17 0.54", "115 (In4) 2.19 2.28 -2.39 -2.29 -2.49 -2.39 0.10", "116 (InGaZn) 1.81 2.14 4.45 4.22 4.64 4.44 0.72", "117 (InZn2) 1.91 2.13 4.09 3.79 4.23 4.08 0.86", "118 (In2Zn2) 2.03 2.26 2.43 2.23 2.63 2.42 0.83", "119 (In3Zn) 1.99 2.28 2.10 2.09 2.20 2.11 0.71", "120 (InGa2) 1.82 2.39 -4.65 -4.43 -4.82 -4.66 0.57", "121 (In4) 2.12 2.27 -3.40 -3.26 -3.56 -3.38 0.30", "122 (In2Zn2) 1.96 2.12 -1.61 -1.54 -1.69 -1.59 0.87", "123 (InGaZn) 1.82 2.03 4.44 4.10 4.63 4.44 0.52", "124 (InGa) 1.79 2.01 -5.12 -4.69 -5.46 -5.14 0.97", "125 (Ga2Zn) 1.82 1.96 4.85 4.46 5.05 4.85 0.48", "126 (In4) 2.18 2.21 1.48 -1.44 1.50 1.47 0.89", "127 (In3Zn) 2.08 2.21 2.00 1.94 2.02 1.99 0.30", "128 (InGaZn2) 1.85 2.29 2.03 1.98 2.11 2.06 0.94", "129 (In2Ga) 1.91 2.16 3.86 3.61 4.05 3.86 0.37", "130 (Ga3) 1.88 1.92 5.49 5.16 5.67 5.51 0.34", "131 (In2Zn2) 1.96 2.21 2.81 2.50 3.04 2.82 0.83", "132 (In3Zn) 2.05 2.38 2.18 2.15 2.23 2.17 0.71", "133 (In2Zn2) 1.91 2.16 -1.66 -1.67 -1.60 -1.65 0.56", "134 (InGa2) 1.85 2.08 6.50 6.18 6.70 6.51 0.10", "135 (In3) 2.07 2.15 3.66 3.25 3.91 3.67 0.41", "136 (InGaZn) 1.83 2.10 4.73 4.36 4.95 4.73 0.19", "137 (InGaZn2) 1.91 2.33 -2.31 -2.21 -2.38 -2.32 0.94", "138 (InGaZn) 1.83 2.03 4.09 3.71 4.29 4.09 0.45", "139 (In2Ga) 1.82 2.15 4.47 4.07 4.74 4.47 0.46", "140 (In3Ga) 1.86 2.28 2.64 2.52 2.73 2.64 0.57", "141 (In2GaZn) 1.89 2.26 2.67 2.53 2.81 2.67 0.86", "142 (In2Ga2) 1.85 2.29 2.94 2.82 3.04 2.94 0.54", "143 (In3Zn) 2.00 2.26 -3.40 -3.18 -3.59 -3.39 0.46", "144 (Ga3) 1.84 1.94 4.43 4.12 4.61 4.44 0.26", "145 (In2Ga) 1.83 2.14 4.90 4.58 5.15 4.89 0.13", "146 (In2Ga) 1.88 2.17 4.06 3.69 4.34 4.07 0.41", "147 (In3Zn) 1.98 2.38 2.61 2.41 2.79 2.60 0.51", "148 (In2Zn) 1.93 2.13 4.49 4.24 4.69 4.49 0.41", "149 (InGaZn) 1.82 2.09 5.43 5.15 5.58 5.43 0.68", "150 (InZn3) 1.89 2.14 -1.96 -1.83 -2.12 -1.95 0.10", "151 (In3Zn) 1.98 2.19 -2.78 -2.65 -2.95 -2.78 0.04", "152 (InGa) 1.78 2.05 4.88 4.50 5.14 4.89 0.56", "153 (In2Zn2) 1.95 2.52 2.54 2.36 2.68 2.54 0.58", "154 (InGa2) 1.84 2.23 5.26 -4.90 5.51 5.29 0.99", "155 (In2Zn2) 1.99 2.30 3.12 2.99 3.15 3.10 0.28", "156 (GaZn3) 1.94 2.11 3.06 2.83 3.23 3.07 0.61", "157 (InGaZn) 1.79 2.03 3.56 3.23 3.81 3.58 0.19", "158 (InGa2) 1.82 2.24 5.15 4.82 5.36 5.17 0.63", "159 (In2GaZn) 1.98 2.21 1.84 1.85 1.85 1.83 0.25", "160 (In2Zn2) 1.92 2.35 4.52 4.20 4.75 4.51 0.43", "161 (InZn3) 1.99 2.04 -3.78 -3.57 -3.99 -3.77 0.21", "162 (InGaZn) 1.85 2.14 5.05 4.67 5.30 5.05 0.65", "163 (In2Ga) 1.81 2.25 3.84 3.58 4.04 3.85 0.70", "164 (In2Zn2) 1.97 2.31 2.72 2.59 2.84 2.72 0.42", "165 (In3Zn) 2.02 2.25 1.66 1.61 1.67 1.64 0.55", "166 (In2GaZn) 1.92 2.30 1.94 1.83 2.05 1.94 0.46", "167 (InGaZn) 1.81 2.23 4.55 4.13 4.75 4.56 0.67"], "mean_size_of_C_Q_MHz": {"all": {"r²SCAN": 3.32, "LAK": 3.11, "HSE06": 3.47, "semicore r²SCAN": 3.32}, "the 35 with 3 metals": {"r²SCAN": 4.67, "LAK": 4.34, "HSE06": 4.88, "semicore r²SCAN": 4.67}, "the 59 with 4 metals": {"r²SCAN": 2.47, "LAK": 2.34, "HSE06": 2.58, "semicore r²SCAN": 2.46}}}, "run_times": ["r²SCAN ground state, with core levels and field gradients, in VASP (168 atoms): 431 s on 16 vCPUs (AMD EPYC).", "LAK ground state, with core levels and field gradients, in VASP (168 atoms): 510 s on 16 vCPUs (Intel Xeon).", "HSE06 ground state, with core levels and field gradients, in VASP (168 atoms): 4,678 s on 16 vCPUs (AMD EPYC).", "semicore r²SCAN ground state, with core levels and field gradients, in VASP (168 atoms): 1,604 s on 16 vCPUs (AMD EPYC)."]}